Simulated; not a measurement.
{"formula": "CaO", "space_group": "Fm-3m", "property": "relaxed structure and ground state", "method": {"name": "PBE", "program": "VASP 6.6.1", "in_general": "The crystal is relaxed with density functional theory in VASP, a plane-wave PAW code, using PBE, a GGA functional, with spin. DFT starts from a learned potential's guess (PET-MAD or PET-OMat) where that lies near the starting structure, and from the starting structure too where the guess goes far. A few collinear magnetic orders are tried wherever a moment survives, and the relaxation keeps the starting symmetry unless such an order lowers it. All this is at 0 K, for perfectly ordered crystals, without zero-point energy, spin–orbit coupling, a Hubbard U or long-range dispersion forces. VASP gives the energies, forces and stresses, and our own optimiser moves the atoms and the cell, with the stress corrected for the finite cutoff."}, "structure": {"cell": {"a": 4.826}, "sites": [["Ca", "4a", 0, 0, 0], ["O", "4b", 0.5, 0.5, 0.5]], "relaxed_in": "PBE", "starting_structure": "a measured one from the Crystallography Open Database", "before_relaxation": {"space_group": "Fm-3m", "cell": {"a": 4.811}, "sites": [["Ca", "4a", 0, 0, 0], ["O", "4b", 0.5, 0.5, 0.5]]}}, "values": {"volume_Å3_per_atom": 14.05, "density_g_per_cm3": 3.31, "formation_energy_eV_per_atom": -2.955, "band_gap_eV": 3.66, "least_direct_gap_eV": 4.04, "magnetic_order": "none"}, "measured": ["Measured at 300 K: a = 4.811 Å (Fiquet et al., Physics and Chemistry of Minerals, 1999; COD 9006712). The relaxed volume is 0.9% larger."], "notes_on_the_results": {"notes": ["Relaxed CaO: space group Fm-3m, 2 atoms in the primitive cell, 14.05 Å³ per atom, 3.31 g/cm³", "Neighbours: Ca has 6 O at 2.41 Å [CaO₆ octahedron]. O has 6 Ca at 2.41 Å. The shortest Ca–Ca distance is 3.41 Å.", "Formation energy: −2.955 eV per atom, from fcc Ca (space group Fm-3m) and O₂ molecules.", "Magnetism: no moments survive from a start with parallel spins.", "Band gap (PBE): 3.66 eV, indirect, from Γ to X. The least direct gap is 4.04 eV, at X."]}, "run_times": {"this_calculation": ["VASP, PBE single point, 2 runs (2 atoms): 8 s (6×6×6 k-mesh, spin-polarised, light settings) and 11 s (9×9×9 k-mesh) on 16 vCPUs.", "The learned potential PET-OMat, finite-difference Hessian to precondition DFT's relaxation (2 atoms): 9 s on 4 vCPUs (AMD EPYC).", "VASP, PBE relaxation (2 atoms, 6×6×6 k-mesh, 2 steps): 6 s on 16 vCPUs (AMD EPYC).", "VASP, PBE single point with band energies (2 atoms, 7×7×7 k-mesh, bands at 78 k-points): 9 s on 16 vCPUs (Intel Xeon).", "Together these used 9.7 vCPU-minutes."]}}